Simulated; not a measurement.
{"formula": "LaCuSnTeSe2", "space_group": "Cmcm", "property": "band gap", "method": {"name": "HSE06, without phonons or spin–orbit coupling, but for the values that name the coupling", "program": "dft", "known_error": "In our tests on 80 compounds of Cu or Ag, HSE06 missed the measured gap by 0.35 eV on average, and was usually too narrow."}, "notes": ["HSE06's band edges were sought on its k-mesh, at points where the ground state's bands lie at or near their edges, and where its own levels pointed to a narrower gap. So a place that symmetry doesn't fix is usually taken from those bands, and is only rough.", "The change that spin–orbit coupling makes to the gap is from HSE06 made self-consistent with it.", "Coordinates of k are in the reciprocal axes of the conventional cell."], "structure": {"cell": {"a": 4.181, "b": 13.525, "c": 11.672}, "sites": [["La", "4a", 0, 0, 0], ["Cu", "4c", 0, 0.4705, 0.25], ["Sn", "4c", 0, 0.7825, 0.25], ["Te", "4c", 0, 0.0936, 0.25], ["Se", "8f", 0, 0.3594, 0.0836]], "relaxed_in": "r²SCAN+rVV10", "starting_structure": "a calculated one from the Open Quantum Materials Database"}, "values": {"band_gap_eV": 1.43, "gap_type": "indirect", "valence_top_at": "zone-boundary point k = (0, 1, 0)", "conduction_bottom_at": "near k = (0.33, 1, 0)", "least_direct_gap_eV": 1.66, "least_direct_gap_at": "zone-boundary point k = (0, 1, 0)", "band_gap_with_spin_orbit_eV": 1.34, "least_direct_gap_with_spin_orbit_eV": 1.57}, "ground_state": {"method": "r²SCAN+rVV10", "program": "dft", "energy_above_hull_meV_per_atom": 131, "band_gap_eV": 1.05, "band_gap_with_spin_orbit_eV": 0.98, "magnetic_order": "none"}, "run_times": {"this_property": ["HSE06 single point with band energies, 2 runs (12 atoms, 81 k-points): 32 s (bands at 7 k-points) and 37 s (bands at 1 k-point) on 16 vCPUs (AMD EPYC).", "HSE06 single point (12 atoms, 12 k-points): 12 s on 16 vCPUs (AMD EPYC).", "HSE06+SOC single point (12 atoms, 12 k-points): 71 s on 16 vCPUs (AMD EPYC).", "Together these used 41 vCPU-minutes."]}}